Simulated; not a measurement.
{"formula": "Na3Ce2AcTe6", "space_group": "C2/m", "property": "band gap", "method": {"name": "HSE06, without phonons or spin–orbit coupling", "program": "dft", "known_error": "We have no test on such magnets, and in our tests on 44 magnetic insulators of 3d metals HSE06 missed the measured gap by 0.7 eV on average."}, "notes": ["Spin–orbit coupling, which is left out, splits a partly filled f shell, and may change this gap markedly.", "Coordinates of k are in the reciprocal axes of the conventional cell.", "The remaining notes are on the crystal's structure and ground state.", "r²SCAN leaves the 4f electron of trivalent Ce at the Fermi level, which can make an insulator a metal. A partly filled 4f shell has several states in r²SCAN, and a calculation can end in one that is up to 0.1 eV per atom above the lowest.", "r²SCAN+rVV10 can choose the wrong magnetic order, or give one to a crystal that really has none."], "values": {"band_gap_eV": 2.14, "gap_type": "indirect", "valence_top_at": "Γ", "conduction_bottom_at": "zone-boundary point k = (0, 1, 0)", "least_direct_gap_eV": 2.46, "least_direct_gap_at": "zone-boundary point k = (0.5, 0.5, −0.5)", "band_gap_with_spin_orbit_eV": null}, "structure": {"cell": {"a": 8.025, "b": 13.903, "c": 7.88, "beta": 109.93}, "sites": [["Na", "2a", 0, 0, 0], ["Na", "4g", 0, 0.3356, 0], ["Ce", "4h", 0, 0.1669, 0.5], ["Ac", "2d", 0, 0.5, 0.5], ["Te", "4i", 0.2398, 0, 0.7473], ["Te", "8j", 0.2461, 0.1715, 0.2537]], "relaxed_in": "r²SCAN+rVV10", "starting_structure": "a calculated one from the Alexandria database"}, "ground_state": {"method": "r²SCAN+rVV10", "program": "dft", "energy_above_hull_meV_per_atom": 2, "band_gap_eV": 1.06, "band_gap_with_spin_orbit_eV": 1.0, "magnetic_order": "antiferromagnetic"}, "notes_on_the_results": {"notes": ["HSE06 with spin–orbit coupling isn't set up here for magnets. The change that the coupling makes in r²SCAN+rVV10 would leave a gap of 2.08 eV, but what it does to this partly filled shell there needn't hold in HSE06."]}, "run_times": {"this_property": ["HSE06 single point with band energies (12 atoms, 20 k-points, bands at 5 k-points, spin-polarised): 8.0 min on 32 vCPUs (Intel Xeon)."]}}